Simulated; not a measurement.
{"formula": "CaMg2WN4", "space_group": "Pmn2_1", "property": "dielectric response", "method": {"name": "r²SCAN perturbation theory, at 0 K", "program": "dft", "known_error": "In our tests against measurements, in r²SCAN, electronic permittivities under 5, in transition metals' compounds, were typically 10% off (4 crystals), and static ones under 20 were 4% off (85, mostly measured at room temperature)."}, "notes": ["The indices and the reflectance, at normal incidence, hold well below the gap and above the vibrations, and the polarisability is by Clausius and Mossotti's relation. A single permittivity is a mean over directions, and the single index and the reflectance follow from the mean electronic permittivity. The principal indices are listed lowest first, and the birefringence is their spread.", "Tensors have x along a and y in the plane of a and b, and a Born tensor is that of the atom at its site's listed position, with a row for each direction of the field. An element's sites are numbered in the structure's order.", "The listed frequencies are harmonic, at Γ and transverse, with each degenerate set given once. Stability away from Γ wasn't calculated.", "The static permittivity is for a cell that keeps its shape, so it leaves out any part from a piezoelectric strain.", "The values leave out spin–orbit coupling.", "The remaining notes are on the crystal's structure and ground state.", "The gap in r²SCAN is typically 20 to 30% too narrow, by our tests."], "caution": "Some of these results are doubtful; see the notes after them.", "values": {"static_permittivity": 9.4, "electronic_permittivity": 4.64, "ionic_permittivity": 4.76, "refractive_index": 2.15, "principal_refractive_indices": [2.123, 2.163, 2.178], "birefringence": 0.055, "reflectance_below_the_gap": 0.134, "electronic_polarisability_Å3_per_formula_unit": 14.7, "static_permittivity_tensor": [[8.79, 0, 0], [0, 8.83, 0], [0, 0, 10.6]], "electronic_permittivity_tensor": [[4.68, 0, 0], [0, 4.51, 0], [0, 0, 4.75]], "born_charges_e": [{"site": "Ca", "mean": 2.35, "tensor": [[2.71, 0, 0], [0, 2.01, -0.06], [0, -0.34, 2.33]]}, {"site": "Mg", "mean": 2.11, "tensor": [[1.91, -0.27, -0.25], [0.25, 2.29, 0.12], [0.37, -0.21, 2.12]]}, {"site": "W", "mean": 3.11, "tensor": [[3.29, 0, 0], [0, 2.77, -0.19], [0, -0.18, 3.27]]}, {"site": "N1", "mean": -2.33, "tensor": [[-1.51, 0, 0], [0, -3.62, -0.45], [0, -0.42, -1.86]]}, {"site": "N2", "mean": -2.34, "tensor": [[-1.42, 0, 0], [0, -1.45, -0.15], [0, -0.09, -4.16]]}, {"site": "N3", "mean": -2.5, "tensor": [[-3.44, 1.05, -0.77], [0.72, -2.14, 0.32], [-0.84, 0.37, -1.92]]}], "infrared_active_frequencies_cm-1": [136, 137, 168, 181, 209, 211, 228, 261, 270, 278, 288, 317, 323, 334, 338, 356, 376, 377, 417, 441, 442, 444, 468, 493, 499, 513, 514, 540, 704, 740, 743, 746, 782, 916, 924], "permittivity_that_each_adds": [0.01, 0.01, 0.0, 0.02, 0.7, 0.11, 0.35, 0.09, 0.08, 0.05, 0.2, 0.09, 0.14, 0.07, 0.1, 0.0, 0.24, 0.0, 0.0, 0.11, 0.1, 0.09, 0.17, 0.11, 0.08, 0.39, 0.07, 0.1, 0.0, 0.43, 0.27, 0.52, 0.03, 0.0, 0.01], "other_optical_frequencies_cm-1": [113, 183, 223, 255, 309, 401, 430, 512, 537, 801], "highest_polar_longitudinal_frequency_cm-1": 930}, "structure": {"cell": {"a": 7.197, "b": 5.845, "c": 5.335}, "sites": [["Ca", "2a", 0, 0.1694, 0], ["Mg", "4b", 0.2469, 0.3308, 0.4832], ["W", "2a", 0, 0.8134, 0.474], ["N", "2a", 0, 0.1323, 0.5401], ["N", "2a", 0, 0.7845, 0.1272], ["N", "4b", 0.2122, 0.6686, 0.5949]], "relaxed_in": "r²SCAN", "starting_structure": "a calculated one from the Alexandria database"}, "ground_state": {"method": "r²SCAN", "program": "dft", "energy_above_hull_meV_per_atom": 1, "magnetic_order": "none"}, "notes_on_the_results": {"notes": ["The k-mesh may be coarse for the vibrations. It wasn't refined further, since a small error in their forces would change the static permittivity by under 4%.", "Of the 4.76 that the ions add to the mean permittivity, 0.70 comes from the vibration at 209 cm⁻¹ (kinetic energy 80% Ca and 16% W), 0.52 from that at 746 cm⁻¹ (91% N) and 0.43 from that at 740 cm⁻¹ (93% N). The polar vibrations' mean frequency, weighted by what each adds and taken over inverse squares, is 328 cm⁻¹.", "The lowest optical vibration's kinetic energy is 59% W, 23% Ca and 17% N, and the highest one's 98% N."]}, "run_times": {"this_property": ["r²SCAN DFPT Γ-point phonons, permittivity and Born charges with their ground state (16 atoms, 48 k-points, further k-points of its own for the field's response): 24 s on 16 vCPUs (AMD EPYC)."]}}